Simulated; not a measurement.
{"material": "amorphous Dy₀.₇Hf₀.₃O₁.₆₅ on 4H-SiC", "family": "amorphous insulators on GaN and silicon carbide", "design": {"channel": "4H-SiC", "host": "Dy", "guest": "Hf", "share": 0.3, "nitrogen": 0}, "what": "one periodic stack of amorphous Dy₀.₇Hf₀.₃O₁.₆₅ and 4H-SiC(0001), with two interfaces", "formula": "Dy24Hf10C120H24O68Si120", "method": "Quenched from the melt with the learned potential PET-MAD, and partly relaxed in r²SCAN (our DFT code) with the channel's inner planes held. The barriers use this stack's line-up, HSE06 edges for the channel, and dielectric-dependent PBE0 edges for the vibrating glass. The channel is two mirrored halves, whose backs are capped with hydrogen and face each other across a gap.", "check_against_measurements": {"summary": "Barriers for holes were compared with 18 photoemission values from three groups, mostly of simple oxides on GaN. A change of insulator within one group's values was 0.63 eV off, against 1.03 eV for predicting no change, but among the metal oxides alone it was hardly better than predicting no change. Barriers for electrons failed the same check (1.6 eV off, no better than no change), and oxynitrides, the interface's own dipole and the other properties are unchecked.", "properties": {"barrier for holes": {"bar": "missed, with an error in a change of 0.63 eV, where 0.5 was allowed and predicting no change gives 1.03", "least_change_taken_as_resolved": "0.65 eV"}}, "failed": {"barrier for electrons": "an error in a change of 1.63 eV, against a bar of 0.50 and 1.60 for predicting no change"}}, "known_limit": "Against 12 measured cases on GaN and SiC, ten of this method's conduction edges were within about 0.8 eV, as often high as low. MgO's was about 3 eV too low, and that of an oxide of Al and Ti 1.5 eV too high. So a change in the barrier for electrons between insulators was no better than predicting none. Where our DFT code holds a lanthanide's 4f shell in the core, it uses pslibrary's PAW files with an added f projector. That projector was set by agreement with VASP, so a repeat in VASP isn't wholly independent.", "caveats": ["The learned potential treated Dy as Y. DFT has Dy with its 4f shell in the core, so the edges leave out any 4f levels.", "By our own rule, a cell is partly crystallised if its cations' strongest Bragg peak is over half a perfect crystal's. Glassy ones have 0.15 to 0.4 of it, and some lie between.", "The hybrid's gaps of these glasses can miss those of real films by about 2 eV either way. Silica's is 9.9 eV against a measured 8.9 (Afanas'ev and Stesmans, 2000), and MgO's barriers on GaN are 2.3 eV for holes and 0.1 for electrons, against a measured 1.2 and 2.8 (Supardan and colleagues, 2019)."], "quench_ps": 13.8, "partly_crystallised": false, "strongest_bragg_peak_of_the_cations": 0.445, "barriers_ev": {"electrons": -0.298, "holes": 3.031}, "r2scan_gap_at_one_k_point_ev": 1.985, "largest_force_left_ev_angstrom": 0.05, "structure_from_learned_potential": {"lattice_angstrom": [[9.228, 5.328, 0.0], [-9.228, 5.328, 0.0], [0.0, 0.0, 44.566]], "sites_fractional": [["Si", 0.9995, 0.498, 0.6159], ["Si", 0.1671, 0.8296, 0.6165], ["Si", 0.0063, 0.0059, 0.6158], ["Si", 0.1665, 0.3401, 0.6158], ["Si", 0.3461, 0.6737, 0.6146], ["Si", 0.3347, 0.1673, 0.6142], ["Si", 0.4988, 0.497, 0.6153], ["Si", 0.6736, 0.8348, 0.6147], ["Si", 0.4985, 0.0019, 0.6129], ["Si", 0.6689, 0.3351, 0.6151], ["Si", 0.8347, 0.6683, 0.6157], ["Si", 0.8294, 0.1612, 0.6155], ["C", 0.1701, 0.6648, 0.6021], ["C", 0.3296, 0.998, 0.6003], ["C", 0.1698, 0.173, 0.6013], ["C", 0.3361, 0.5021, 0.601], ["C", 0.508, 0.8386, 0.6], ["C", 0.5022, 0.3335, 0.6007], ["C", 0.6668, 0.6646, 0.6014], ["C", 0.8376, 0.0007, 0.6007], ["C", 0.6673, 0.1687, 0.6006], ["C", 0.8358, 0.5026, 0.6014], ["C", 0.0018, 0.8342, 0.6022], ["C", 0.9969, 0.3313, 0.6014], ["Si", 0.1671, 0.6662, 0.5591], ["Si", 0.3319, 0.9993, 0.5583], ["Si", 0.1669, 0.1679, 0.5588], ["Si", 0.3337, 0.5001, 0.5586], ["Si", 0.5015, 0.8341, 0.5581], ["Si", 0.5004, 0.3334, 0.5584], ["Si", 0.6666, 0.6661, 0.5587], ["Si", 0.8342, 0.0003, 0.5586], ["Si", 0.667, 0.1674, 0.5584], ["Si", 0.8339, 0.5006, 0.5587], ["Si", 0.0003, 0.8334, 0.5591], ["Si", 0.9993, 0.3328, 0.5589], ["C", 0.1667, 0.5, 0.5444], ["C", 0.3333, 0.8333, 0.5444], ["C", 0.1667, 1.0, 0.5444], ["C", 0.3333, 0.3333, 0.5444], ["C", 0.5, 0.6667, 0.5444], ["C", 0.5, 0.1667, 0.5444], ["C", 0.6667, 0.5, 0.5444], ["C", 0.8333, 0.8333, 0.5444], ["C", 0.6667, 1.0, 0.5444], ["C", 0.8333, 0.3333, 0.5444], ["C", 0.0, 0.6667, 0.5444], ["C", 0.0, 0.1667, 0.5444], ["Si", 0.1667, 0.5, 0.5019], ["Si", 0.3333, 0.8333, 0.5019], ["Si", 0.1667, 1.0, 0.5019], ["Si", 0.3333, 0.3333, 0.5019], ["Si", 0.5, 0.6667, 0.5019], ["Si", 0.5, 0.1667, 0.5019], ["Si", 0.6667, 0.5, 0.5019], ["Si", 0.8333, 0.8333, 0.5019], ["Si", 0.6667, 1.0, 0.5019], ["Si", 0.8333, 0.3333, 0.5019], ["Si", 0.0, 0.6667, 0.5019], ["Si", 0.0, 0.1667, 0.5019], ["C", 0.1667, 0.6667, 0.4878], ["C", 0.3333, 0.0, 0.4878], ["C", 0.1667, 0.1667, 0.4878], ["C", 0.3333, 0.5, 0.4878], ["C", 0.5, 0.8333, 0.4878], ["C", 0.5, 0.3333, 0.4878], ["C", 0.6667, 0.6667, 0.4878], ["C", 0.8333, 0.0, 0.4878], ["C", 0.6667, 0.1667, 0.4878], ["C", 0.8333, 0.5, 0.4878], ["C", 0.0, 0.8333, 0.4878], ["C", 0.0, 0.3333, 0.4878], ["Si", 0.1667, 0.6667, 0.4454], ["Si", 0.3333, 0.0, 0.4454], ["Si", 0.1667, 0.1667, 0.4454], ["Si", 0.3333, 0.5, 0.4454], ["Si", 0.5, 0.8333, 0.4454], ["Si", 0.5, 0.3333, 0.4454], ["Si", 0.6667, 0.6667, 0.4454], ["Si", 0.8333, 0.0, 0.4454], ["Si", 0.6667, 0.1667, 0.4454], ["Si", 0.8333, 0.5, 0.4454], ["Si", 0.0, 0.8333, 0.4454], ["Si", 0.0, 0.3333, 0.4454], ["C", 1.0, 0.5, 0.4314], ["C", 0.1667, 0.8333, 0.4314], ["C", 0.0, 0.0, 0.4314], ["C", 0.1667, 0.3333, 0.4314], ["C", 0.3333, 0.6667, 0.4314], ["C", 0.3333, 0.1667, 0.4314], ["C", 0.5, 0.5, 0.4314], ["C", 0.6667, 0.8333, 0.4314], ["C", 0.5, 1.0, 0.4314], ["C", 0.6667, 0.3333, 0.4314], ["C", 0.8333, 0.6667, 0.4314], ["C", 0.8333, 0.1667, 0.4314], ["Si", 1.0, 0.5, 0.3889], ["Si", 0.1667, 0.8333, 0.3889], ["Si", 0.0, 0.0, 0.3889], ["Si", 0.1667, 0.3333, 0.3889], ["Si", 0.3333, 0.6667, 0.3889], ["Si", 0.3333, 0.1667, 0.3889], ["Si", 0.5, 0.5, 0.3889], ["Si", 0.6667, 0.8333, 0.3889], ["Si", 0.5, 1.0, 0.3889], ["Si", 0.6667, 0.3333, 0.3889], ["Si", 0.8333, 0.6667, 0.3889], ["Si", 0.8333, 0.1667, 0.3889], ["C", 0.1667, 0.6667, 0.3748], ["C", 0.3333, 0.0, 0.3748], ["C", 0.1667, 0.1667, 0.3748], ["C", 0.3333, 0.5, 0.3748], ["C", 0.5, 0.8333, 0.3748], ["C", 0.5, 0.3333, 0.3748], ["C", 0.6667, 0.6667, 0.3748], ["C", 0.8333, 0.0, 0.3748], ["C", 0.6667, 0.1667, 0.3748], ["C", 0.8333, 0.5, 0.3748], ["C", 0.0, 0.8333, 0.3748], ["C", 0.0, 0.3333, 0.3748], ["H", 0.1667, 0.6667, 0.3508], ["H", 0.3333, 0.0, 0.3508], ["H", 0.1667, 0.1667, 0.3508], ["H", 0.3333, 0.5, 0.3508], ["H", 0.5, 0.8333, 0.3508], ["H", 0.5, 0.3333, 0.3508], ["H", 0.6667, 0.6667, 0.3508], ["H", 0.8333, 0.0, 0.3508], ["H", 0.6667, 0.1667, 0.3508], ["H", 0.8333, 0.5, 0.3508], ["H", 0.0, 0.8333, 0.3508], ["H", 0.0, 0.3333, 0.3508], ["Si", 0.0046, 0.5061, 0.0003], ["Si", 0.1651, 0.8382, 0.9998], ["Si", 0.0017, 0.007, 0.9992], ["Si", 0.1696, 0.3398, 0.0017], ["Si", 0.3351, 0.6699, 0.0002], ["Si", 0.3321, 0.1727, 0.999], ["Si", 0.5004, 0.5038, 0.9996], ["Si", 0.6633, 0.8292, 0.9995], ["Si", 0.5031, 0.0021, 1.0], ["Si", 0.6668, 0.3347, 0.9978], ["Si", 0.8336, 0.6707, 0.9987], ["Si", 0.8341, 0.1721, 0.0005], ["C", 0.1693, 0.6726, 0.014], ["C", 0.3346, 0.0045, 0.0128], ["C", 0.1669, 0.1703, 0.0145], ["C", 0.3356, 0.5054, 0.0149], ["C", 0.5002, 0.8349, 0.0142], ["C", 0.501, 0.3361, 0.0128], ["C", 0.6672, 0.6673, 0.0143], ["C", 0.8319, 0.0015, 0.0129], ["C", 0.6669, 0.1699, 0.0142], ["C", 0.8342, 0.5023, 0.0127], ["C", 0.0, 0.8387, 0.0137], ["C", 0.0009, 0.3378, 0.0145], ["Si", 0.1672, 0.6677, 0.0565], ["Si", 0.3336, 0.001, 0.0559], ["Si", 0.1667, 0.1668, 0.0566], ["Si", 0.3341, 0.5013, 0.0568], ["Si", 0.5, 0.8334, 0.0565], ["Si", 0.5004, 0.3338, 0.0558], ["Si", 0.6668, 0.6666, 0.0563], ["Si", 0.833, 0.9999, 0.056], ["Si", 0.6666, 0.1674, 0.0563], ["Si", 0.833, 0.5001, 0.0557], ["Si", 0.9999, 0.8344, 0.0561], ["Si", 0.9998, 0.3341, 0.0567], ["C", 0.1667, 0.5, 0.0705], ["C", 0.3333, 0.8333, 0.0705], ["C", 0.1667, 1.0, 0.0705], ["C", 0.3333, 0.3333, 0.0705], ["C", 0.5, 0.6667, 0.0705], ["C", 0.5, 0.1667, 0.0705], ["C", 0.6667, 0.5, 0.0705], ["C", 0.8333, 0.8333, 0.0705], ["C", 0.6667, 1.0, 0.0705], ["C", 0.8333, 0.3333, 0.0705], ["C", 0.0, 0.6667, 0.0705], ["C", 0.0, 0.1667, 0.0705], ["Si", 0.1667, 0.5, 0.113], ["Si", 0.3333, 0.8333, 0.113], ["Si", 0.1667, 1.0, 0.113], ["Si", 0.3333, 0.3333, 0.113], ["Si", 0.5, 0.6667, 0.113], ["Si", 0.5, 0.1667, 0.113], ["Si", 0.6667, 0.5, 0.113], ["Si", 0.8333, 0.8333, 0.113], ["Si", 0.6667, 1.0, 0.113], ["Si", 0.8333, 0.3333, 0.113], ["Si", 0.0, 0.6667, 0.113], ["Si", 0.0, 0.1667, 0.113], ["C", 0.1667, 0.6667, 0.1271], ["C", 0.3333, 0.0, 0.1271], ["C", 0.1667, 0.1667, 0.1271], ["C", 0.3333, 0.5, 0.1271], ["C", 0.5, 0.8333, 0.1271], ["C", 0.5, 0.3333, 0.1271], ["C", 0.6667, 0.6667, 0.1271], ["C", 0.8333, 0.0, 0.1271], ["C", 0.6667, 0.1667, 0.1271], ["C", 0.8333, 0.5, 0.1271], ["C", 0.0, 0.8333, 0.1271], ["C", 0.0, 0.3333, 0.1271], ["Si", 0.1667, 0.6667, 0.1695], ["Si", 0.3333, 0.0, 0.1695], ["Si", 0.1667, 0.1667, 0.1695], ["Si", 0.3333, 0.5, 0.1695], ["Si", 0.5, 0.8333, 0.1695], ["Si", 0.5, 0.3333, 0.1695], ["Si", 0.6667, 0.6667, 0.1695], ["Si", 0.8333, 0.0, 0.1695], ["Si", 0.6667, 0.1667, 0.1695], ["Si", 0.8333, 0.5, 0.1695], ["Si", 0.0, 0.8333, 0.1695], ["Si", 0.0, 0.3333, 0.1695], ["C", 1.0, 0.5, 0.1835], ["C", 0.1667, 0.8333, 0.1835], ["C", 0.0, 0.0, 0.1835], ["C", 0.1667, 0.3333, 0.1835], ["C", 0.3333, 0.6667, 0.1835], ["C", 0.3333, 0.1667, 0.1835], ["C", 0.5, 0.5, 0.1835], ["C", 0.6667, 0.8333, 0.1835], ["C", 0.5, 1.0, 0.1835], ["C", 0.6667, 0.3333, 0.1835], ["C", 0.8333, 0.6667, 0.1835], ["C", 0.8333, 0.1667, 0.1835], ["Si", 1.0, 0.5, 0.226], ["Si", 0.1667, 0.8333, 0.226], ["Si", 0.0, 0.0, 0.226], ["Si", 0.1667, 0.3333, 0.226], ["Si", 0.3333, 0.6667, 0.226], ["Si", 0.3333, 0.1667, 0.226], ["Si", 0.5, 0.5, 0.226], ["Si", 0.6667, 0.8333, 0.226], ["Si", 0.5, 1.0, 0.226], ["Si", 0.6667, 0.3333, 0.226], ["Si", 0.8333, 0.6667, 0.226], ["Si", 0.8333, 0.1667, 0.226], ["C", 0.1667, 0.6667, 0.2401], ["C", 0.3333, 0.0, 0.2401], ["C", 0.1667, 0.1667, 0.2401], ["C", 0.3333, 0.5, 0.2401], ["C", 0.5, 0.8333, 0.2401], ["C", 0.5, 0.3333, 0.2401], ["C", 0.6667, 0.6667, 0.2401], ["C", 0.8333, 0.0, 0.2401], ["C", 0.6667, 0.1667, 0.2401], ["C", 0.8333, 0.5, 0.2401], ["C", 0.0, 0.8333, 0.2401], ["C", 0.0, 0.3333, 0.2401], ["H", 0.1667, 0.6667, 0.2642], ["H", 0.3333, 0.0, 0.2642], ["H", 0.1667, 0.1667, 0.2642], ["H", 0.3333, 0.5, 0.2642], ["H", 0.5, 0.8333, 0.2642], ["H", 0.5, 0.3333, 0.2642], ["H", 0.6667, 0.6667, 0.2642], ["H", 0.8333, 0.0, 0.2642], ["H", 0.6667, 0.1667, 0.2642], ["H", 0.8333, 0.5, 0.2642], ["H", 0.0, 0.8333, 0.2642], ["H", 0.0, 0.3333, 0.2642], ["Dy", 0.8312, 0.3052, 0.6833], ["O", 0.2392, 0.3138, 0.7618], ["O", 0.9935, 0.4884, 0.6531], ["O", 0.1686, 0.8185, 0.6534], ["Hf", 0.4471, 0.6035, 0.93], ["O", 0.3278, 0.3933, 0.9089], ["O", 0.6883, 0.8363, 0.6515], ["Hf", 0.6953, 0.7893, 0.8765], ["O", 0.908, 0.7873, 0.8682], ["O", 0.7482, 0.9477, 0.7122], ["O", 0.6596, 0.1644, 0.9077], ["O", 0.2631, 0.606, 0.9039], ["Hf", 0.9367, 0.6114, 0.8659], ["O", 0.2069, 0.0713, 0.8063], ["Dy", 0.713, 0.2418, 0.8618], ["O", 0.4032, 0.0627, 0.859], ["Dy", 0.1443, 0.0665, 0.7551], ["O", 0.9522, 0.8756, 0.7354], ["O", 0.6018, 0.6036, 0.901], ["O", 0.351, 0.8135, 0.706], ["Dy", 0.7036, 0.9924, 0.9337], ["O", 0.1575, 0.8337, 0.9626], ["O", 0.3815, 0.6264, 0.7658], ["Dy", 0.4871, 0.4247, 0.8699], ["O", 0.9913, 0.6329, 0.9108], ["O", 0.704, 0.4424, 0.8613], ["Dy", 0.1471, 0.6266, 0.8113], ["O", 0.6849, 0.1839, 0.814], ["O", 0.7702, 0.4445, 0.7093], ["Dy", 0.6899, 0.5281, 0.8093], ["O", 0.6456, 0.814, 0.9632], ["Dy", 0.2865, 0.2969, 0.6824], ["O", 0.2258, 0.099, 0.7101], ["Hf", 0.7795, 0.8804, 0.7516], ["O", 0.3371, 0.1676, 0.6509], ["O", 0.4923, 0.3603, 0.7095], ["Dy", 0.321, 0.996, 0.6813], ["O", 0.926, 0.0656, 0.7728], ["Dy", 0.8543, 0.3543, 0.9337], ["O", 0.3626, 0.8397, 0.8066], ["Hf", 0.5666, 0.2442, 0.7338], ["O", 0.2705, 0.5234, 0.8309], ["Hf", 0.8051, 0.1661, 0.7815], ["O", 0.5404, 0.8046, 0.9048], ["Dy", 0.1603, 0.0095, 0.8614], ["O", 0.4094, 0.0756, 0.7586], ["O", 0.635, 0.9441, 0.7727], ["Hf", 0.6633, 0.5055, 0.6798], ["O", 0.3321, 0.6686, 0.9623], ["O", 0.0271, 0.4407, 0.7174], ["Dy", 0.3805, 0.8411, 0.7548], ["O", 0.016, 0.255, 0.9132], ["O", 0.8334, 0.9279, 0.9064], ["Dy", 0.5701, 0.9076, 0.68], ["O", 0.0227, 0.5168, 0.9631], ["O", 0.7561, 0.2512, 0.7484], ["O", 0.2003, 0.2374, 0.8574], ["O", 0.6752, 0.66, 0.7096], ["Dy", 0.5221, 0.7459, 0.8092], ["Dy", 0.1448, 0.4021, 0.8781], ["Dy", 0.4279, 0.0954, 0.8099], ["O", 0.8088, 0.1452, 0.6519], ["O", 0.0026, 0.3701, 0.781], ["O", 0.8234, 0.6671, 0.6536], ["O", 0.5968, 0.6268, 0.8406], ["O", 0.4678, 0.3381, 0.8202], ["O", 0.4862, 0.0006, 0.6491], ["Dy", 0.5097, 0.5295, 0.7423], ["O", 0.4923, 0.5125, 0.9634], ["Dy", 0.87, 0.8657, 0.6839], ["Dy", 0.2549, 0.3091, 0.8119], ["O", 0.3113, 0.8797, 0.9129], ["O", 0.1704, 0.3636, 0.6524], ["Dy", 0.4327, 0.0964, 0.9324], ["O", 0.3226, 0.176, 0.9619], ["O", 0.6673, 0.696, 0.7778], ["O", 0.8345, 0.1815, 0.9637], ["O", 0.1677, 0.0475, 0.9087], ["Dy", 0.3864, 0.8347, 0.8724], ["Dy", 0.1982, 0.5924, 0.6802], ["O", 0.5124, 0.0014, 0.9631], ["O", 0.9162, 0.5809, 0.8148], ["Dy", 0.8996, 0.4962, 0.7511], ["Hf", 0.1802, 0.4645, 0.7489], ["O", 0.6679, 0.3247, 0.9609], ["O", 0.8385, 0.6833, 0.9627], ["O", 0.5733, 0.1214, 0.7017], ["O", 0.6462, 0.4267, 0.7641], ["O", 0.6082, 0.8843, 0.8492], ["O", 0.0114, 0.0236, 0.9618], ["O", 0.3007, 0.4871, 0.7114], ["Hf", 0.1559, 0.2088, 0.9338], ["Hf", 0.1819, 0.6918, 0.9351], ["O", 0.6809, 0.3514, 0.6523], ["O", 0.1487, 0.7369, 0.8544], ["O", 0.1771, 0.3453, 0.9656], ["O", 0.1447, 0.6489, 0.7608], ["O", 0.9385, 0.4088, 0.8694], ["Dy", 0.9593, 0.8364, 0.9294], ["O", 0.495, 0.4793, 0.6526], ["O", 0.3768, 0.692, 0.6508], ["O", 0.0154, 0.0137, 0.6523]]}, "structure_after_r2scan": {"lattice_angstrom": [[9.228, 5.328, 0.0], [-9.228, 5.328, 0.0], [0.0, 0.0, 44.566]], "sites_fractional": [["Si", 0.9975, 0.4952, 0.6161], ["Si", 0.1639, 0.8269, 0.6162], ["Si", 0.0049, 0.0047, 0.6159], ["Si", 0.1652, 0.3381, 0.6154], ["Si", 0.3438, 0.6712, 0.6146], ["Si", 0.3339, 0.1635, 0.6141], ["Si", 0.4963, 0.4938, 0.6153], ["Si", 0.6723, 0.8323, 0.6146], ["Si", 0.497, 0.9987, 0.6131], ["Si", 0.667, 0.3325, 0.615], ["Si", 0.8315, 0.6648, 0.6159], ["Si", 0.8281, 0.1587, 0.6154], ["C", 0.168, 0.6626, 0.6022], ["C", 0.3285, 0.9951, 0.6002], ["C", 0.1694, 0.1709, 0.6015], ["C", 0.3346, 0.5002, 0.6009], ["C", 0.5065, 0.8361, 0.6001], ["C", 0.5006, 0.3309, 0.6008], ["C", 0.6646, 0.6618, 0.6015], ["C", 0.8363, 0.9987, 0.6007], ["C", 0.6657, 0.1663, 0.6008], ["C", 0.8343, 0.5004, 0.6017], ["C", 0.9989, 0.8321, 0.6024], ["C", 0.9956, 0.3292, 0.6014], ["Si", 0.1667, 0.6656, 0.5591], ["Si", 0.3318, 0.9988, 0.5583], ["Si", 0.1668, 0.1676, 0.5588], ["Si", 0.3336, 0.4999, 0.5585], ["Si", 0.5014, 0.8338, 0.5582], ["Si", 0.5002, 0.3329, 0.5584], ["Si", 0.6661, 0.6655, 0.5587], ["Si", 0.834, 0.9999, 0.5586], ["Si", 0.6666, 0.1669, 0.5585], ["Si", 0.8337, 0.5003, 0.5588], ["Si", 0.9995, 0.833, 0.5592], ["Si", 0.999, 0.3324, 0.5589], ["C", 0.1667, 0.5, 0.5444], ["C", 0.3333, 0.8333, 0.5444], ["C", 0.1667, 1.0, 0.5444], ["C", 0.3333, 0.3333, 0.5444], ["C", 0.5, 0.6667, 0.5444], ["C", 0.5, 0.1667, 0.5444], ["C", 0.6667, 0.5, 0.5444], ["C", 0.8333, 0.8333, 0.5444], ["C", 0.6667, 1.0, 0.5444], ["C", 0.8333, 0.3333, 0.5444], ["C", 0.0, 0.6667, 0.5444], ["C", 0.0, 0.1667, 0.5444], ["Si", 0.1667, 0.5, 0.5019], ["Si", 0.3333, 0.8333, 0.5019], ["Si", 0.1667, 1.0, 0.5019], ["Si", 0.3333, 0.3333, 0.5019], ["Si", 0.5, 0.6667, 0.5019], ["Si", 0.5, 0.1667, 0.5019], ["Si", 0.6667, 0.5, 0.5019], ["Si", 0.8333, 0.8333, 0.5019], ["Si", 0.6667, 1.0, 0.5019], ["Si", 0.8333, 0.3333, 0.5019], ["Si", 0.0, 0.6667, 0.5019], ["Si", 0.0, 0.1667, 0.5019], ["C", 0.1667, 0.6667, 0.4878], ["C", 0.3333, 0.0, 0.4878], ["C", 0.1667, 0.1667, 0.4878], ["C", 0.3333, 0.5, 0.4878], ["C", 0.5, 0.8333, 0.4878], ["C", 0.5, 0.3333, 0.4878], ["C", 0.6667, 0.6667, 0.4878], ["C", 0.8333, 0.0, 0.4878], ["C", 0.6667, 0.1667, 0.4878], ["C", 0.8333, 0.5, 0.4878], ["C", 0.0, 0.8333, 0.4878], ["C", 0.0, 0.3333, 0.4878], ["Si", 0.1667, 0.6667, 0.4454], ["Si", 0.3333, 0.0, 0.4454], ["Si", 0.1667, 0.1667, 0.4454], ["Si", 0.3333, 0.5, 0.4454], ["Si", 0.5, 0.8333, 0.4454], ["Si", 0.5, 0.3333, 0.4454], ["Si", 0.6667, 0.6667, 0.4454], ["Si", 0.8333, 0.0, 0.4454], ["Si", 0.6667, 0.1667, 0.4454], ["Si", 0.8333, 0.5, 0.4454], ["Si", 0.0, 0.8333, 0.4454], ["Si", 0.0, 0.3333, 0.4454], ["C", 1.0, 0.5, 0.4314], ["C", 0.1667, 0.8333, 0.4314], ["C", 0.0, 0.0, 0.4314], ["C", 0.1667, 0.3333, 0.4314], ["C", 0.3333, 0.6667, 0.4314], ["C", 0.3333, 0.1667, 0.4314], ["C", 0.5, 0.5, 0.4314], ["C", 0.6667, 0.8333, 0.4314], ["C", 0.5, 1.0, 0.4314], ["C", 0.6667, 0.3333, 0.4314], ["C", 0.8333, 0.6667, 0.4314], ["C", 0.8333, 0.1667, 0.4314], ["Si", 1.0, 0.5, 0.3889], ["Si", 0.1667, 0.8333, 0.3889], ["Si", 0.0, 0.0, 0.3889], ["Si", 0.1667, 0.3333, 0.3889], ["Si", 0.3333, 0.6667, 0.3889], ["Si", 0.3333, 0.1667, 0.3889], ["Si", 0.5, 0.5, 0.3889], ["Si", 0.6667, 0.8333, 0.3889], ["Si", 0.5, 1.0, 0.3889], ["Si", 0.6667, 0.3333, 0.3889], ["Si", 0.8333, 0.6667, 0.3889], ["Si", 0.8333, 0.1667, 0.3889], ["C", 0.1667, 0.6667, 0.3748], ["C", 0.3333, 0.0, 0.3748], ["C", 0.1667, 0.1667, 0.3748], ["C", 0.3333, 0.5, 0.3748], ["C", 0.5, 0.8333, 0.3748], ["C", 0.5, 0.3333, 0.3748], ["C", 0.6667, 0.6667, 0.3748], ["C", 0.8333, 0.0, 0.3748], ["C", 0.6667, 0.1667, 0.3748], ["C", 0.8333, 0.5, 0.3748], ["C", 0.0, 0.8333, 0.3748], ["C", 0.0, 0.3333, 0.3748], ["H", 0.1667, 0.6667, 0.3508], ["H", 0.3333, 0.0, 0.3508], ["H", 0.1667, 0.1667, 0.3508], ["H", 0.3333, 0.5, 0.3508], ["H", 0.5, 0.8333, 0.3508], ["H", 0.5, 0.3333, 0.3508], ["H", 0.6667, 0.6667, 0.3508], ["H", 0.8333, 0.0, 0.3508], ["H", 0.6667, 0.1667, 0.3508], ["H", 0.8333, 0.5, 0.3508], ["H", 0.0, 0.8333, 0.3508], ["H", 0.0, 0.3333, 0.3508], ["Si", 0.0017, 0.5017, 0.0009], ["Si", 0.1643, 0.8349, 0.9996], ["Si", 0.9997, 0.0034, 0.9995], ["Si", 0.1679, 0.3364, 0.0012], ["Si", 0.3339, 0.6669, 0.0004], ["Si", 0.3309, 0.1696, 0.9989], ["Si", 0.4991, 0.5019, 0.9998], ["Si", 0.6636, 0.8289, 0.9999], ["Si", 0.5006, 0.9996, 0.9995], ["Si", 0.665, 0.3332, 0.9989], ["Si", 0.832, 0.6674, 0.9991], ["Si", 0.8313, 0.168, 0.0004], ["C", 0.1678, 0.6695, 0.0138], ["C", 0.3329, 0.0018, 0.0126], ["C", 0.1658, 0.1678, 0.0142], ["C", 0.3335, 0.5023, 0.0147], ["C", 0.499, 0.8332, 0.0139], ["C", 0.4988, 0.3342, 0.013], ["C", 0.6661, 0.6656, 0.0143], ["C", 0.8316, 0.9999, 0.0132], ["C", 0.6648, 0.1669, 0.0141], ["C", 0.8331, 0.5003, 0.0134], ["C", 0.9994, 0.836, 0.0134], ["C", 0.9994, 0.3341, 0.0142], ["Si", 0.167, 0.6673, 0.0565], ["Si", 0.3333, 0.0005, 0.0559], ["Si", 0.1665, 0.1665, 0.0565], ["Si", 0.3336, 0.5007, 0.0567], ["Si", 0.4997, 0.8331, 0.0564], ["Si", 0.4998, 0.3334, 0.0559], ["Si", 0.6666, 0.6662, 0.0563], ["Si", 0.833, 0.9997, 0.0561], ["Si", 0.6661, 0.1666, 0.0563], ["Si", 0.8329, 0.4998, 0.0561], ["Si", 0.9999, 0.834, 0.0561], ["Si", 0.9996, 0.3332, 0.0566], ["C", 0.1667, 0.5, 0.0705], ["C", 0.3333, 0.8333, 0.0705], ["C", 0.1667, 1.0, 0.0705], ["C", 0.3333, 0.3333, 0.0705], ["C", 0.5, 0.6667, 0.0705], ["C", 0.5, 0.1667, 0.0705], ["C", 0.6667, 0.5, 0.0705], ["C", 0.8333, 0.8333, 0.0705], ["C", 0.6667, 1.0, 0.0705], ["C", 0.8333, 0.3333, 0.0705], ["C", 0.0, 0.6667, 0.0705], ["C", 0.0, 0.1667, 0.0705], ["Si", 0.1667, 0.5, 0.113], ["Si", 0.3333, 0.8333, 0.113], ["Si", 0.1667, 1.0, 0.113], ["Si", 0.3333, 0.3333, 0.113], ["Si", 0.5, 0.6667, 0.113], ["Si", 0.5, 0.1667, 0.113], ["Si", 0.6667, 0.5, 0.113], ["Si", 0.8333, 0.8333, 0.113], ["Si", 0.6667, 1.0, 0.113], ["Si", 0.8333, 0.3333, 0.113], ["Si", 0.0, 0.6667, 0.113], ["Si", 0.0, 0.1667, 0.113], ["C", 0.1667, 0.6667, 0.1271], ["C", 0.3333, 0.0, 0.1271], ["C", 0.1667, 0.1667, 0.1271], ["C", 0.3333, 0.5, 0.1271], ["C", 0.5, 0.8333, 0.1271], ["C", 0.5, 0.3333, 0.1271], ["C", 0.6667, 0.6667, 0.1271], ["C", 0.8333, 0.0, 0.1271], ["C", 0.6667, 0.1667, 0.1271], ["C", 0.8333, 0.5, 0.1271], ["C", 0.0, 0.8333, 0.1271], ["C", 0.0, 0.3333, 0.1271], ["Si", 0.1667, 0.6667, 0.1695], ["Si", 0.3333, 0.0, 0.1695], ["Si", 0.1667, 0.1667, 0.1695], ["Si", 0.3333, 0.5, 0.1695], ["Si", 0.5, 0.8333, 0.1695], ["Si", 0.5, 0.3333, 0.1695], ["Si", 0.6667, 0.6667, 0.1695], ["Si", 0.8333, 0.0, 0.1695], ["Si", 0.6667, 0.1667, 0.1695], ["Si", 0.8333, 0.5, 0.1695], ["Si", 0.0, 0.8333, 0.1695], ["Si", 0.0, 0.3333, 0.1695], ["C", 1.0, 0.5, 0.1835], ["C", 0.1667, 0.8333, 0.1835], ["C", 0.0, 0.0, 0.1835], ["C", 0.1667, 0.3333, 0.1835], ["C", 0.3333, 0.6667, 0.1835], ["C", 0.3333, 0.1667, 0.1835], ["C", 0.5, 0.5, 0.1835], ["C", 0.6667, 0.8333, 0.1835], ["C", 0.5, 1.0, 0.1835], ["C", 0.6667, 0.3333, 0.1835], ["C", 0.8333, 0.6667, 0.1835], ["C", 0.8333, 0.1667, 0.1835], ["Si", 1.0, 0.5, 0.226], ["Si", 0.1667, 0.8333, 0.226], ["Si", 0.0, 0.0, 0.226], ["Si", 0.1667, 0.3333, 0.226], ["Si", 0.3333, 0.6667, 0.226], ["Si", 0.3333, 0.1667, 0.226], ["Si", 0.5, 0.5, 0.226], ["Si", 0.6667, 0.8333, 0.226], ["Si", 0.5, 1.0, 0.226], ["Si", 0.6667, 0.3333, 0.226], ["Si", 0.8333, 0.6667, 0.226], ["Si", 0.8333, 0.1667, 0.226], ["C", 0.1667, 0.6667, 0.2401], ["C", 0.3333, 0.0, 0.2401], ["C", 0.1667, 0.1667, 0.2401], ["C", 0.3333, 0.5, 0.2401], ["C", 0.5, 0.8333, 0.2401], ["C", 0.5, 0.3333, 0.2401], ["C", 0.6667, 0.6667, 0.2401], ["C", 0.8333, 0.0, 0.2401], ["C", 0.6667, 0.1667, 0.2401], ["C", 0.8333, 0.5, 0.2401], ["C", 0.0, 0.8333, 0.2401], ["C", 0.0, 0.3333, 0.2401], ["H", 0.1667, 0.6667, 0.2642], ["H", 0.3333, 0.0, 0.2642], ["H", 0.1667, 0.1667, 0.2642], ["H", 0.3333, 0.5, 0.2642], ["H", 0.5, 0.8333, 0.2642], ["H", 0.5, 0.3333, 0.2642], ["H", 0.6667, 0.6667, 0.2642], ["H", 0.8333, 0.0, 0.2642], ["H", 0.6667, 0.1667, 0.2642], ["H", 0.8333, 0.5, 0.2642], ["H", 0.0, 0.8333, 0.2642], ["H", 0.0, 0.3333, 0.2642], ["Dy", 0.8225, 0.2982, 0.6827], ["O", 0.223, 0.2862, 0.7619], ["O", 0.9895, 0.4825, 0.6534], ["O", 0.1602, 0.8159, 0.653], ["Hf", 0.4331, 0.584, 0.9294], ["O", 0.3202, 0.3756, 0.9077], ["O", 0.6876, 0.8326, 0.6515], ["Hf", 0.6809, 0.7729, 0.8768], ["O", 0.901, 0.7717, 0.8685], ["O", 0.7448, 0.9354, 0.7117], ["O", 0.6481, 0.1582, 0.9067], ["O", 0.2477, 0.584, 0.9043], ["Hf", 0.928, 0.5954, 0.8685], ["O", 0.1979, 0.0517, 0.8065], ["Dy", 0.7169, 0.2307, 0.8607], ["O", 0.3772, 0.0285, 0.8582], ["Dy", 0.1317, 0.0425, 0.7551], ["O", 0.9411, 0.8522, 0.7347], ["O", 0.5943, 0.5891, 0.9016], ["O", 0.342, 0.7943, 0.7059], ["Dy", 0.6914, 0.9841, 0.9329], ["O", 0.1598, 0.8291, 0.962], ["O", 0.3656, 0.5988, 0.7665], ["Dy", 0.4873, 0.4098, 0.8702], ["O", 0.9744, 0.608, 0.9116], ["O", 0.705, 0.4295, 0.8615], ["Dy", 0.1264, 0.5935, 0.8108], ["O", 0.6712, 0.1552, 0.8143], ["O", 0.7538, 0.4283, 0.711], ["Dy", 0.6762, 0.5073, 0.8079], ["O", 0.6527, 0.8191, 0.9635], ["Dy", 0.2716, 0.2744, 0.6814], ["O", 0.2088, 0.0787, 0.7095], ["Hf", 0.7659, 0.8524, 0.7498], ["O", 0.3362, 0.1578, 0.6509], ["O", 0.4777, 0.3401, 0.7082], ["Dy", 0.3143, 0.982, 0.6811], ["O", 0.9089, 0.0356, 0.7724], ["Dy", 0.837, 0.3462, 0.9353], ["O", 0.3463, 0.814, 0.807], ["Hf", 0.5511, 0.2242, 0.7334], ["O", 0.2645, 0.5038, 0.8311], ["Hf", 0.7878, 0.136, 0.7811], ["O", 0.5264, 0.7866, 0.9046], ["Dy", 0.1447, 0.988, 0.8603], ["O", 0.3911, 0.0502, 0.758], ["O", 0.6166, 0.9158, 0.7717], ["Hf", 0.6531, 0.4945, 0.6799], ["O", 0.3285, 0.6617, 0.9622], ["O", 0.0125, 0.4148, 0.7175], ["Dy", 0.3661, 0.8169, 0.7545], ["O", 0.0067, 0.2382, 0.9123], ["O", 0.8213, 0.9134, 0.906], ["Dy", 0.5617, 0.8936, 0.6801], ["O", 0.0153, 0.507, 0.9636], ["O", 0.7362, 0.2302, 0.7505], ["O", 0.172, 0.2082, 0.8561], ["O", 0.6603, 0.6468, 0.7107], ["Dy", 0.5064, 0.7208, 0.8087], ["Dy", 0.1362, 0.3823, 0.8769], ["Dy", 0.4161, 0.0701, 0.8097], ["O", 0.8077, 0.1414, 0.6518], ["O", 0.9892, 0.3417, 0.7812], ["O", 0.8157, 0.6587, 0.6541], ["O", 0.5875, 0.6073, 0.8413], ["O", 0.4592, 0.3134, 0.8225], ["O", 0.4828, 0.9921, 0.6493], ["Dy", 0.4928, 0.5053, 0.742], ["O", 0.489, 0.5087, 0.9634], ["Dy", 0.8685, 0.8588, 0.6827], ["Dy", 0.2486, 0.2868, 0.8118], ["O", 0.2928, 0.8545, 0.911], ["O", 0.1695, 0.3619, 0.6523], ["Dy", 0.4025, 0.0682, 0.9306], ["O", 0.3185, 0.1683, 0.9616], ["O", 0.652, 0.6713, 0.7781], ["O", 0.8267, 0.173, 0.9634], ["O", 0.1652, 0.0351, 0.9089], ["Dy", 0.3677, 0.8114, 0.8701], ["Dy", 0.1941, 0.5686, 0.6799], ["O", 0.5038, 0.9963, 0.9624], ["O", 0.8971, 0.5502, 0.8038], ["Dy", 0.8871, 0.4738, 0.7532], ["Hf", 0.1642, 0.438, 0.7488], ["O", 0.6675, 0.3277, 0.9622], ["O", 0.8374, 0.676, 0.963], ["O", 0.5665, 0.1049, 0.7018], ["O", 0.6093, 0.3945, 0.7647], ["O", 0.5943, 0.8639, 0.8488], ["O", 0.0071, 0.0152, 0.9617], ["O", 0.288, 0.4635, 0.7117], ["Hf", 0.1476, 0.1965, 0.9337], ["Hf", 0.1739, 0.6743, 0.9359], ["O", 0.6766, 0.3466, 0.6524], ["O", 0.129, 0.7134, 0.8525], ["O", 0.1753, 0.3392, 0.9647], ["O", 0.1349, 0.6232, 0.7605], ["O", 0.9419, 0.4005, 0.8632], ["Dy", 0.9509, 0.8288, 0.9298], ["O", 0.4893, 0.4724, 0.6527], ["O", 0.3723, 0.6866, 0.651], ["O", 0.0158, 0.0165, 0.6526]]}, "definitions": "The barrier for holes is the channel's valence edge less the insulator's, and that for electrons is the insulator's conduction edge less the channel's. By our own rule, the glass's valence edge passes over one filled level for every 20 anions, which in oxides usually puts it 0.2 to 0.7 eV under the highest, and with nitrogen can put it further. Its conduction edge passes over up to as many empty levels that are spread over fewer than ten atoms.", "run_times": ["r²SCAN and HSE06 on the channel's crystal in our DFT code (8 atoms): 8 s on 16 vCPUs (Intel Xeon).", "melt, quench and vibrations of the glass with PET-MAD, 6 runs (98 atoms): 1,525 to 2,389 s each on 4 vCPUs (AMD EPYC).", "r²SCAN relaxation of the glass in our DFT code, 6 runs (98 atoms): 122 to 829 s each on 16 vCPUs (AMD EPYC).", "levels of the glass in our DFT code, once with HSE06 and twice with dielectric-dependent PBE0, 6 runs (98 atoms): 315 to 816 s each on 16 vCPUs (AMD EPYC, Intel Xeon).", "melt and quench of the insulator on the channel with PET-MAD, 10 runs (270 atoms): 960 to 3,672 s each on 16 vCPUs (AMD EPYC).", "r²SCAN relaxation of the stack in our DFT code, 10 runs (366 atoms): 210 to 663 s each on 16 vCPUs (AMD EPYC, Intel Xeon)."]}